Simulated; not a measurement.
{"formula": "Ti6AlP2", "space_group": "P-62m", "property": "electric field gradients and quadrupole couplings", "method": {"name": "r²SCAN", "program": "dft", "known_error": "In our tests on 74 crystals, 83 quadrupole couplings of various elements lay typically 10% from the measured ones, and within 25% four times in five, though small ones can be far off."}, "notes": ["The gradients are for atoms at rest. Vzz is the tensor's principal value of largest size. A coupling is the size of eQVzz/h, for the isotope's tabulated quadrupole moment Q (Stone, IAEA, INDC(NDS)-0833, 2021). A site's number counts its element's sites in the structure's order."], "caution": "Some of these results are doubtful; see the notes after them.", "structure": {"cell": {"a": 6.736, "c": 3.548}, "sites": [["Ti", "3f", 0.4151, 0, 0], ["Ti", "3g", 0.7365, 0, 0.5], ["Al", "1a", 0, 0, 0], ["P", "2d", "1/3", "2/3", 0.5]], "relaxed_in": "r²SCAN", "starting_structure": "a guess, made by putting other elements into a known structure and scaling its cell"}, "values": {"sites": {"Ti1": {"Vzz_1e21_V_per_m2": -4.87, "asymmetry": 0.21, "isotope": "49Ti", "quadrupole_coupling_size_MHz": 29.1, "highest_NQR_line_MHz": 6.21}, "Ti2": {"Vzz_1e21_V_per_m2": -1.66, "asymmetry": 0.11, "isotope": "49Ti", "quadrupole_coupling_size_MHz": 9.91, "highest_NQR_line_MHz": 2.12}, "Al": {"Vzz_1e21_V_per_m2": -0.6, "asymmetry": 0.0, "Vzz_axis": "along c", "isotope": "27Al", "quadrupole_coupling_size_MHz": 2.12, "highest_NQR_line_MHz": 0.636}, "P": {"Vzz_1e21_V_per_m2": 1.89, "asymmetry": 0.0}}}, "ground_state": {"method": "r²SCAN", "program": "dft", "energy_above_hull_meV_per_atom": 89, "magnetic_order": "none"}, "notes_on_the_results": {"notes": ["By Löwdin's projections, Al's p orbital along the axis of Vzz holds 0.87 electrons, and the two across it 0.98 each on average. These counts move charge from anions to cations, so they compare only between sites with like neighbours, and to about 0.03 electron. In our tests an imbalance of under 0.2 electron followed the gradient poorly.", "At Ti1, Ti2 and P, a coarser mesh of k-points may change the gradient by up to a quarter, or by 0.04 × 10²¹ V/m² where it is small."]}, "run_times": {"this_property": ["r²SCAN single point with electric field gradients (9 atoms, 3,312 k-points): 17 s on 16 vCPUs (AMD EPYC).", "r²SCAN single point with electric field gradients (9 atoms, 1,800 k-points): 31 s on 4 vCPUs (AMD EPYC).", "r²SCAN single point (9 atoms, 896 k-points): 27 s on 4 vCPUs (AMD EPYC).", "Together these used 8.4 vCPU-minutes."]}}